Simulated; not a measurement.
{"film": "amorphous In–Ga oxide (In:Ga = 1:1)", "defect": "none", "method": "Plane-wave PAW DFT in VASP 6.6.1, with the potentials In_d, Ga_d_GW, Zn, O and H, at 450 eV, in a periodic amorphous cell of about 72 metal atoms, made self-consistent at the one k-point (¼, ¼, ¼). Each run begins with a rough one in PBEsol, which in a charged cell gives a BRMIX warning, as it starts from neutral atoms. Every run is a single point at a structure that r²SCAN relaxed in our DFT code, in a cell that a learned potential had quenched. r²SCAN and LAK are meta-GGAs, and HSE06 is a screened hybrid. A shift is a core electron's binding energy, as XPS sees it, less its element's mean in the perfect cell. An initial-state shift has no hole, and is that of the depth of r²SCAN's 1s level, for the metals too. A shift with the hole comes from the cost in total energy of taking an electron from one atom's O 1s, In 3d, Ga 2p or Zn 2p shell and out of the cell, while the valence electrons relax, without spin, and the atoms and the other core electrons are held. That cost less the 1s level's depth is set against its mean over eight O, or two atoms of that metal, drawn at random from the perfect cell, and the difference is added to the initial-state shift. So a cell's drawn atoms of one element have the same mean shift in every method, and the methods' agreement on the metals is partly by construction. The crystals were relaxed in r²SCAN in VASP, and then run likewise. In, Ga and Zn count as bonded to O within 2.65, 2.35 and 2.5 Å, and to H within 2.45, 2.2 and 2.25, and H to O within 1.3.", "film's_making": "The film is modelled by 8 cubic, periodic and stoichiometric cells of 180 atoms, with no surface and no hydrogen of their own. A learned potential cooled each from a melt, at 10 K/ps from 1,900 to 700 K, at no pressure. r²SCAN relaxed the cells to zero pressure, though a cube keeps a shear stress of about 1 GPa, and aged them: it put a vacancy (neutral, and +2) or a proton at each O, or a hydride beside each metal atom, relaxed, undid that and relaxed again, and kept any form that was over 0.04 eV lower with no O–O or metal–metal bond. A wider search can still find lower ones. A sputtered or ALD film isn't made so, and its structure may differ.", "known_errors": "An initial-state shift can have the wrong sign beside a defect: in our first 450 or so defects, r²SCAN's hole added 0.4 to 1.0 eV at a hydroxyl, and took 0.3 to 1.0 eV from a metal with trapped electrons, 0.2 ± 0.1 from a hydride's metal and 0.1 ± 0.2 from an O beside a vacancy. Beside a charged defect that was alone, with no free carriers, the shifts would be roughly 0.2 eV higher for each positive charge and lower for each negative one, which can be 100% of them, and that isn't added. The few drawn atoms leave the zero of the shifts with a hole unsure by about 0.04 eV, or 8% of a shift of 0.5 eV. In five defects' cells, a cutoff of 600 eV or four k-points moved r²SCAN's shifts by at most 0.01 eV, or 2% of their mean size. Between gases, such shifts were within about 5% of those of PySCF with all electrons, though each metal had only two or three gases. No larger cell was tried, and no second code has repeated a film.", "lab_check": "Against hydroxyls' measured O 1s shifts in eight crystalline hydroxides and oxyhydroxides, r²SCAN's were 14% (0.16 eV) off on average, mostly too small, which passes our bar of 25%. LAK's and HSE06's were 12% off. In amorphous InGaZnO₄, ZnGa₂O₄ and ZnAl₂O₄, seven separations of O 1s from a metal's line, less the same in that metal's own oxide, were 92% (0.23 eV) off in r²SCAN, which misses that bar, though the sources themselves scatter by 0.1 to 0.3 eV. The shifts of metal–metal bonds in GaSe and InSe had the right sign and were 33% too small, but are too few for a test. No shift at a vacancy or a hydride was checked.", "series": "XPS shifts: perfect cells of amorphous In–Ga oxide (In:Ga = 1:1)", "cell": {"name": "cell 8", "atoms": "In36 Ga36 O108", "side_Å": 13.16, "film's_density_g/cm³": 6.02}, "atoms": [{"line": "In 3d of atom 8", "neighbours": "O at 2.12, 2.13, 2.15, 2.29, 2.29 and 2.31 Å; nearest metal Ga at 2.96 Å", "initial-state_shift_in_r²SCAN_eV": 0.13, "shift_with_the_hole_eV": {"r²SCAN": 0.11, "LAK": 0.12, "HSE06": 0.11}}, {"line": "In 3d of atom 25", "neighbours": "O at 2.17, 2.17, 2.20, 2.21, 2.22 and 2.30 Å; nearest metal Ga at 3.09 Å", "initial-state_shift_in_r²SCAN_eV": -0.17, "shift_with_the_hole_eV": {"r²SCAN": -0.15, "LAK": -0.16, "HSE06": -0.16}}, {"line": "Ga 2p of atom 44", "neighbours": "O at 1.88, 1.93, 1.95, 1.98 and 2.06 Å; nearest metal Ga at 2.93 Å", "initial-state_shift_in_r²SCAN_eV": -0.37, "shift_with_the_hole_eV": {"r²SCAN": -0.4, "LAK": -0.38, "HSE06": -0.41}}, {"line": "Ga 2p of atom 60", "neighbours": "O at 1.83, 1.84, 1.85 and 1.88 Å; nearest metal Ga at 2.81 Å", "initial-state_shift_in_r²SCAN_eV": -0.03, "shift_with_the_hole_eV": {"r²SCAN": 0.0, "LAK": -0.02, "HSE06": 0.01}}, {"line": "O 1s of atom 87", "neighbours_(and_how_many_O_each_metal_has)": "Ga at 1.89 Å (5 O), Ga at 2.00 Å (5 O), In at 2.18 Å (7 O), In at 2.29 Å (6 O)", "initial-state_shift_in_r²SCAN_eV": -0.09, "shift_with_the_hole_eV": {"r²SCAN": -0.12, "LAK": -0.14, "HSE06": -0.13}}, {"line": "O 1s of atom 104", "neighbours_(and_how_many_O_each_metal_has)": "Ga at 1.85 Å (5 O), Ga at 2.02 Å (5 O), In at 2.19 Å (6 O), In at 2.31 Å (6 O)", "initial-state_shift_in_r²SCAN_eV": -0.01, "shift_with_the_hole_eV": {"r²SCAN": -0.01, "LAK": -0.03, "HSE06": -0.01}}, {"line": "O 1s of atom 109", "neighbours_(and_how_many_O_each_metal_has)": "Ga at 1.80 Å (4 O), In at 2.05 Å (5 O), In at 2.21 Å (6 O)", "initial-state_shift_in_r²SCAN_eV": -0.1, "shift_with_the_hole_eV": {"r²SCAN": -0.01, "LAK": -0.01, "HSE06": -0.02}}, {"line": "O 1s of atom 114", "neighbours_(and_how_many_O_each_metal_has)": "Ga at 1.94 Å (4 O), Ga at 1.95 Å (4 O), Ga at 2.17 Å (5 O), In at 2.25 Å (5 O)", "initial-state_shift_in_r²SCAN_eV": 0.86, "shift_with_the_hole_eV": {"r²SCAN": 0.81, "LAK": 0.83, "HSE06": 0.83}}, {"line": "O 1s of atom 124", "neighbours_(and_how_many_O_each_metal_has)": "Ga at 1.86 Å (4 O), In at 2.09 Å (5 O), In at 2.12 Å (6 O)", "initial-state_shift_in_r²SCAN_eV": 0.07, "shift_with_the_hole_eV": {"r²SCAN": 0.04, "LAK": 0.05, "HSE06": 0.03}}, {"line": "O 1s of atom 128", "neighbours_(and_how_many_O_each_metal_has)": "Ga at 1.88 Å (4 O), Ga at 1.91 Å (4 O), In at 2.18 Å (5 O), In at 2.26 Å (5 O)", "initial-state_shift_in_r²SCAN_eV": 0.84, "shift_with_the_hole_eV": {"r²SCAN": 0.93, "LAK": 0.94, "HSE06": 0.97}}, {"line": "O 1s of atom 161", "neighbours_(and_how_many_O_each_metal_has)": "Ga at 1.90 Å (4 O), Ga at 1.96 Å (4 O), In at 2.13 Å (5 O)", "initial-state_shift_in_r²SCAN_eV": 0.28, "shift_with_the_hole_eV": {"r²SCAN": 0.22, "LAK": 0.23, "HSE06": 0.22}}, {"line": "O 1s of atom 164", "neighbours_(and_how_many_O_each_metal_has)": "Ga at 1.84 Å (4 O), Ga at 2.08 Å (5 O), Ga at 2.18 Å (5 O), In at 2.23 Å (6 O)", "initial-state_shift_in_r²SCAN_eV": -0.18, "shift_with_the_hole_eV": {"r²SCAN": -0.2, "LAK": -0.21, "HSE06": -0.23}}], "initial-state_shifts_of_all_its_atoms_in_r²SCAN_eV": {"In": {"atoms": 36, "standard_deviation": 0.26, "least": -0.53, "most": 0.4, "mean_by_neighbours,_where_three_or_more_have_them": {"the 17 with 5 O": 0.08, "the 18 with 6 O": -0.07}}, "Ga": {"atoms": 36, "standard_deviation": 0.28, "least": -0.42, "most": 0.61, "mean_by_neighbours,_where_three_or_more_have_them": {"the 20 with 4 O": 0.0, "the 16 with 5 O": 0.01}}, "O": {"atoms": 108, "standard_deviation": 0.37, "least": -0.91, "most": 0.91, "mean_by_neighbours,_where_three_or_more_have_them": {"the 6 with Ga3": 0.46, "the 31 with In2Ga": -0.19, "the 14 with In2Ga2": 0.22, "the 5 with In3": -0.29, "the 16 with In3Ga": 0.04, "the 4 with In4": 0.1, "the 28 with InGa2": 0.0, "the 3 with InGa3": 0.36}}}, "mean_binding_energy_of_O_1s_less_a_metal_line's,_less_the_same_in_its_crystalline_oxide_eV": {"In 3d, against In₂O₃": {"r²SCAN": 0.18, "LAK": 0.17, "HSE06": 0.19}, "Ga 2p, against β-Ga₂O₃": {"r²SCAN": -0.32, "LAK": -0.31, "HSE06": -0.3}}, "mean_seconds_for_one_hole_on_16_vCPUs,_with_the_last_two_starting_from_r²SCAN's_orbitals": {"the start in PBEsol": 311, "r²SCAN": 491, "LAK": 683, "HSE06": 2894}, "run_times": ["r²SCAN ground state, with core levels and field gradients, in VASP (180 atoms): 702 s on 16 vCPUs (AMD EPYC).", "single points with a core hole in r²SCAN, then LAK, then HSE06, in VASP, 12 runs (180 atoms): 3,422 to 5,293 s each on 16 vCPUs (AMD EPYC, Intel Xeon).", "LAK ground state, with core levels and field gradients, in VASP (180 atoms): 695 s on 16 vCPUs (Intel Xeon).", "HSE06 ground state, with core levels and field gradients, in VASP (180 atoms): 2,537 s on 16 vCPUs (Intel Xeon)."]}